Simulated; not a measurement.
{"formula": "C10H13N3O", "space_group": "P-1", "property": "effective masses", "method": {"name": "r²SCAN+rVV10 without spin–orbit coupling or phonons, as the bare bands' conductivity masses, averaged over each edge's carriers at 300 K", "program": "The DFT code and BoltzTraP2 26.3.1"}, "notes": ["A carrier's mass is the harmonic mean over directions.", "The distance to the next band is the least at one k-point, among the states within 0.1 eV of the edge.", "A density-of-states mass gives the effective density of states at 300 K, and can lie under the conductivity mass where a band isn't parabolic.", "Values are capped at 50 mₑ. A heavier mass is only rough, and the interpolation's noise can make it far too light.", "Coordinates of k are in the reciprocal axes of the conventional cell.", "The remaining notes are on the crystal's structure and ground state.", "In a crystal of molecules, the gap in r²SCAN+rVV10 was typically 35 to 45% narrower than by G₀W₀ in our tests."], "values": {"electron_mass_mₑ": 3.1, "electron_masses_by_direction_mₑ": {"at 7° from the normal to the bc plane": 1.3, "at 6° from b": 4.4, "normal to the ab plane": "over 50"}, "electron_density_of_states_mass_mₑ": 4.9, "effective_density_of_conduction_states_at_300_K_per_cm3": 2.7e+20, "conduction_bottom_at": "near k = (0.4, 0.29, 0.45)", "distance_to_the_next_conduction_band_eV": 0.15, "hole_mass_mₑ": 14, "hole_masses_by_direction_mₑ": {"normal to the ac plane": 6.3, "at 2° from a": 18, "at 2° from the normal to the ab plane": "over 50"}, "hole_density_of_states_mass_mₑ": 11, "effective_density_of_valence_states_at_300_K_per_cm3": 9.1e+20, "valence_top_at": "near k = (0.15, −0.42, 0.36)", "distance_to_the_next_valence_band_eV": 0.07}, "structure": {"cell": {"a": 5.362, "b": 6.066, "c": 15.078, "alpha": 87.69, "beta": 85.57, "gamma": 70.7}, "sites": [["C", "2i", 0.0043, 0.128, 0.1436], ["C", "2i", 0.0183, 0.0085, 0.2359], ["C", "2i", 0.0534, 0.7499, 0.227], ["C", "2i", 0.2133, 0.8715, 0.7036], ["C", "2i", 0.2264, 0.2323, 0.4421], ["C", "2i", 0.2552, 0.0081, 0.0856], ["C", "2i", 0.3054, 0.7462, 0.0785], ["C", "2i", 0.3078, 0.6309, 0.1705], ["C", "2i", 0.4425, 0.242, 0.3866], ["C", "2i", 0.4659, 0.5695, 0.628], ["H", "2i", 0.0238, 0.6862, 0.8499], ["H", "2i", 0.0557, 0.6667, 0.2927], ["H", "2i", 0.1178, 0.266, 0.8044], ["H", "2i", 0.1696, 0.8833, 0.8873], ["H", "2i", 0.1496, 0.7184, 0.0418], ["H", "2i", 0.194, 0.0219, 0.2655], ["H", "2i", 0.244, 0.0904, 0.0195], ["H", "2i", 0.2847, 0.7056, 0.4407], ["H", "2i", 0.3383, 0.4442, 0.1648], ["H", "2i", 0.4243, 0.0341, 0.1151], ["H", "2i", 0.4761, 0.6438, 0.2042], ["H", "2i", 0.4531, 0.2376, 0.6241], ["H", "2i", 0.4927, 0.6641, 0.04], ["O", "2i", 0.2494, 0.6408, 0.6857], ["N", "2i", 0.0447, 0.2296, 0.4887], ["N", "2i", 0.3895, 0.9468, 0.6631], ["N", "2i", 0.4553, 0.6472, 0.4006]], "relaxed_in": "r²SCAN+rVV10", "starting_structure": "a measured one from the Crystallography Open Database"}, "ground_state": {"method": "r²SCAN+rVV10", "program": "dft", "energy_above_hull_meV_per_atom": 176, "magnetic_order": "none"}, "notes_on_the_results": {"notes": ["Electrons, whose edge lies at a point near k = (0.4, 0.29, 0.45): 1.34 mₑ at 7° from the normal to the bc plane, 4.37 at 6° from b and 280 normal to the ab plane, with a harmonic mean of 3.07. Their density-of-states mass, with all bands and valleys, is 4.92 mₑ. At the edge's own wavevector, the next band lies 0.38 eV higher. Among the states within 0.1 eV of the edge, that vertical distance falls to about 0.15 eV.", "Holes, whose edge lies at a point near k = (0.15, −0.42, 0.36): 6.30 mₑ normal to the ac plane, 17.8 at 2° from a and 270 at 2° from the normal to the ab plane, with a harmonic mean of 13.7. Their density-of-states mass, with all bands and valleys, is 11.0 mₑ. At the edge's own wavevector, the next band lies 0.32 eV lower. Among the states within 0.1 eV of the edge, that vertical distance falls to about 0.07 eV.", "The remaining notes are on the crystal's structure and ground state.", "Its volume ends 5% smaller than in the measured structure from which it began. The calculation leaves out thermal and zero-point expansion."], "on_the_method": {"known_error": "We have no test on crystals of molecules or on bands as narrow as its electrons' and holes', whose masses depend strongly on the functional, and whose real carriers often hop as small polarons."}}, "run_times": {"this_property": ["r²SCAN+rVV10 single point with band energies, 6 runs (54 atoms, 24 k-points): from 7 s (bands at 14 k-points) to 34 s (bands at 320 k-points) on 16 vCPUs (AMD EPYC), summing to 2.2 min.", "BoltzTraP2, band interpolation and Boltzmann transport (54 atoms, 6 bands, 341 irreducible k-points): 6 s on 4 vCPUs (Intel Xeon).", "Together these used 35 vCPU-minutes."]}}